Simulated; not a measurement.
{"formula": "Sr2Rh4PtB4", "space_group": "Fmmm", "property": "relaxed structure and formation energy", "method": {"name": "r²SCAN", "program": "dft", "known_error": "On alloys and other crystals with few anions or none in our tests, it missed measured formation enthalpies by 0.05 eV per atom and volumes by 1.5% on average. Its competing phases and elements may have used any of our builds. Put on one zero, their energies agreed within 0.13 meV per atom in nine of ten, but about one magnetic run in fifty ended in another state."}, "notes": ["A learned potential took the relaxation's first steps, and DFT finished it. No distortion of lower symmetry was looked for, except any that an order of spins or orbitals brings, so the crystal may be unstable against one.", "The values with spin–orbit coupling rest on a further run, with no atom moved. All the others leave it out.", "The hull is built from a list of measured and predicted phases of these elements, in the same method. Most of those were relaxed by a learned potential and then loosely by DFT, which in a few left the potential's cell as it was.", "In our tests the cohesive energies of 22 transition metals missed by 0.4 eV per atom on average, and a compound carries its elements' errors in proportion.", "The states at the Fermi level are averaged over about 0.1 eV.", "A label such as Rh1 counts that element's sites, in the structure's order.", "Our list of phases has no other structure of this formula, so none was compared."], "structure": {"cell": {"a": 5.571, "b": 10.057, "c": 11.302}, "sites": [["Sr", "8i", 0, 0, 0.3553], ["Rh", "8e", 0.25, 0.25, 0], ["Rh", "8f", 0.25, 0.25, 0.25], ["Pt", "4a", 0, 0, 0], ["B", "16m", 0, 0.1668, 0.1289]], "relaxed_in": "r²SCAN", "before_relaxation": {"source": "a calculated one, made by putting other elements into a structure from the Materials Project or the Crystallography Open Database and relaxing it with the learned potential PET-OMat", "space_group": "Fmmm", "cell": {"a": 5.602, "b": 10.174, "c": 11.339}, "sites": [["Sr", "8i", 0, 0, 0.3537], ["Rh", "8e", 0.25, 0.25, 0], ["Rh", "8f", 0.25, 0.25, 0.25], ["Pt", "4a", 0, 0, 0], ["B", "16m", 0, 0.1679, 0.1282]]}}, "values": {"formation_energy_eV_per_atom": -0.674, "energy_above_hull_meV_per_atom": 0, "cohesive_energy_eV_per_atom": 5.75, "band_gap_eV": 0.0, "states_at_fermi_level_per_eV_per_atom": 0.09, "unenhanced_sommerfeld_coefficient_mJ_per_K2_per_mol_of_atoms": 0.22, "density_g_per_cm3": 8.66, "volume_Å3_per_atom": 14.39, "magnetic_order": "none", "formation_energy_with_spin_orbit_eV_per_atom": -0.669, "band_gap_with_spin_orbit_eV": 0.0, "states_at_fermi_level_with_spin_orbit_per_eV_per_atom": 0.09, "dimensions_of_bonding": 3, "is_polar": false, "nearest_neighbours_Å": {"Rh–B": 2.12, "Pt–B": 2.22, "Sr–B": 3.06}, "neighbours": {"Sr": "8 B (2 at 3.06, 4 at 3.26 and 2 at 3.36 Å), 8 Rh (4 at 3.11 and 4 at 3.31 Å), 2 Pt at 3.23 Å and 3 Sr (1 at 3.27 and 2 at 3.66 Å)", "Rh1": "4 B at 2.18 Å, 4 Rh (2 at 2.79 and 2 at 2.83 Å), 2 Pt at 2.87 Å and 4 Sr at 3.31 Å", "Rh2": "4 B at 2.12 Å, 4 Rh (2 at 2.79 and 2 at 2.83 Å) and 4 Sr at 3.11 Å", "Pt": "4 B at 2.22 Å, 4 Rh at 2.87 Å and 4 Sr at 3.23 Å", "B": "4 Rh (2 at 2.12 and 2 at 2.18 Å), 1 Pt at 2.22 Å and 4 Sr (1 at 3.06, 2 at 3.26 and 1 at 3.36 Å)"}, "lowest_mixture_of_other_formulas": [{"formula": "Sr3Rh8B6", "space_group": "Fmmm", "share_of_atoms": 0.718, "formation_energy_eV_per_atom": -0.632, "structure_is_from": "the Materials Project"}, {"formula": "Sr3Pt7B2", "space_group": "R-3m", "share_of_atoms": 0.156, "formation_energy_eV_per_atom": -0.859, "structure_is_from": "OQMD"}, {"formula": "SrB6", "space_group": "Pm-3m", "share_of_atoms": 0.068, "formation_energy_eV_per_atom": -0.527, "structure_is_from": "the Materials Project"}, {"formula": "SrRh4B4", "space_group": "P4_2/n", "share_of_atoms": 0.058, "formation_energy_eV_per_atom": -0.546, "structure_is_from": "Alexandria"}], "energy_above_that_mixture_meV_per_atom": -19}, "notes_on_the_results": {"notes": ["The formation energy is relative to fcc Sr (ferromagnetic in r²SCAN, unlike the real metal; the moments lower that metal by about 8 meV per Sr atom), fcc Rh, fcc Pt and α-rhombohedral B.", "No lower state came from starting with parallel spins.", "Its electrons could fill whole bands, but these overlap the next by at least 0.86 eV."]}, "run_times": {"relaxation_and_ground_state": ["The learned potential PET-MAD, first guess at the structure, which DFT may not use (11 atoms): 7 s on 4 vCPUs (AMD EPYC).", "r²SCAN single point, 4 runs (11 atoms): from 12 s (4×4×4 k-mesh, spin-polarised) to 19 s (240 k-points, spin-polarised, light settings) on 4 vCPUs (AMD EPYC), summing to 59 s.", "r²SCAN single point (11 atoms, 640 k-points): 9 s on 16 vCPUs (AMD EPYC).", "r²SCAN relaxation (11 atoms, 256 k-points, 5 steps): 9 s on 16 vCPUs (AMD EPYC).", "r²SCAN single point with band energies (11 atoms, 7×7×7 k-mesh, bands at 258 k-points): 8 s on 16 vCPUs (AMD EPYC).", "r²SCAN single point with density of states (11 atoms, 162 k-points, 1,296-point k-mesh for the density of states): 11 s on 16 vCPUs (AMD EPYC).", "r²SCAN+SOC single point with density of states (11 atoms, 162 k-points, 1,296-point k-mesh for the density of states): 32 s on 16 vCPUs (AMD EPYC).", "Together these used 23 vCPU-minutes."]}}